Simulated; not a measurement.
{"formula": "BaCa2F6", "space_group": "C2/m", "property": "orbital make-up of the electronic states", "method": {"name": "r²SCAN, with Löwdin's projections of the states", "program": "our DFT code", "known_error": "In our tests on 61 crystals, our DFT code and VASP agreed within 0.05 eV on a centre and 1 point on a share nine times in ten, but another choice of orbitals often changes a share by 10 to 60% of itself, and typically moves a centre by 0.1 eV, or by 0.3 for an early metal's d and 0.7 for a metal's p."}, "notes": ["Our DFT code projects the states on free atoms' orbitals, made orthogonal by Löwdin's method, and our own script averages over energy, so counts and shares are approximate.", "A shell's centre is the mean energy of the middle 80% of its filled states, over all its element's atoms, and its marks are the means around their 10% and 90% points. Its count includes its share of the bonds, so a formally empty shell has one too.", "What a shell has below the lowest energy that is counted, as in the 2s bands of N, O and F, is left out, so its count can be short.", "Energies are from the valence-band top, and states are counted down to −12 eV, or −17 for Ba 5p. A shell may have gaps between its marks, so its centre is a mean and needn't be a level. Weight in a distant band can pull a mark far out, and the centre too.", "The shares of the highest filled and the lowest empty state are means over any states that are degenerate with them. Those within 0.3 eV can differ, since a flatter band nearby can outweigh that state.", "The empty d shells of Ba and Ca are projected on for the shares, and not for the counts.", "The d shells of Ba and Ca are wide enough to take in part of the neighbours' states, so their weight in the filled states can be too high.", "These states are calculated without spin–orbit coupling, which would split Ba 5p.", "The remaining notes are on the crystal's structure and ground state.", "The gap of a halide in r²SCAN is typically 25 to 35% too narrow, by our tests."], "caution": "Some of these results are doubtful; see the notes after them.", "values": {"filled_shells": {"Ba 5p": {"electrons_per_atom": 5.9, "centre_eV": -8.14, "lower_mark_eV": -8.3, "upper_mark_eV": -7.0}, "F 2p": {"electrons_per_atom": 5.8, "centre_eV": -0.95, "lower_mark_eV": -1.8, "upper_mark_eV": -0.3}}, "shares_within_0.3_eV_of_the_valence_band_top_percent": {"F 2p": 95, "Ca 3d": 1, "the rest": 4}, "shares_within_0.3_eV_of_the_conduction_band_bottom_percent": {"Ba 5d": 3, "F 2p": 1, "Ca 3d": 1, "the rest": 95}, "shares_of_the_highest_filled_state_percent": {"F 2p": 93, "Ca 3d": 1, "the rest": 6}, "shares_of_the_lowest_empty_state_percent": {"Ba 5d": 2, "Ca 3d": 1, "the rest": 97}}, "structure": {"cell": {"a": 11.56, "b": 4.328, "c": 7.961, "beta": 119.57}, "sites": [["Ba", "2a", 0, 0, 0], ["Ca", "4i", 0.1757, 0, 0.6037], ["F", "4i", 0.0165, 0, 0.6836], ["F", "4i", 0.2668, 0, 0.3993], ["F", "4i", 0.3519, 0, 0.8931]], "relaxed_in": "r²SCAN", "starting_structure": "a calculated one from the Alexandria database"}, "ground_state": {"method": "r²SCAN", "program": "our DFT code", "energy_above_hull_meV_per_atom": 98, "magnetic_order": "none"}, "notes_on_the_results": {"notes": ["The highest energy at which Ba 5p holds most of the states is −8.00 eV, and the next band begins 5.85 eV above that.", "The rest of the states lies in shells that aren't named, such as most elements' outer s, or in no orbital, as between the atoms. At the conduction-band bottom it is so large that the named shells are a poor description. Most metals' empty p shells aren't projected on, so their neighbours' counts and shares take in part of that weight."]}, "run_times": {"this_property": ["Our DFT code, r²SCAN single point with density of states, 2 runs (9 atoms, 7×7×7 k-mesh, 15×15×15 k-mesh for the density of states): 35 to 45 s each on 16 vCPUs (AMD EPYC).", "Of these, the runs added for the analysis of the shells (methods run: r²SCAN) used 12 vCPU-minutes.", "Of these, the runs added for the analysis of the band edges (methods run: r²SCAN) used 9.3 vCPU-minutes.", "A calculation may also rest on runs that weren't added for it."]}}